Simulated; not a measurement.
{"formula": "YAsO4", "space_group": "I4_1/amd", "property": "point defect", "of": {"defect": "O vacancy"}, "method": {"name": "r²SCAN supercell at one k-point, searched from several starting structures in PBEsol, corrected for its size, and set against HSE06's band edges", "program": "VASP 6.6.1, with our DFT code for the band edges and the permittivity, and pydefect 0.10.1 for the correction", "known_error": "Seven anion vacancies' levels were 0.6 eV from measured ones on average; formation energies were 0.5 eV off for Schottky and Frenkel pairs, nearly all in halides, and a like calculation of neutral oxygen vacancies was 0.8 eV off."}, "notes": ["Charges from +2 to 0 were calculated, in a supercell of 48 atoms whose images lie 9.5 Å apart. There, at one mean-value k-point, away from Γ, VASP relaxed six defect structures with PBEsol, and then, with r²SCAN, the best at each charge that the defect held. A relaxation stops, often at its first step in the second functional, once it is predicted to gain under 4 meV more in the first or 8 meV in the second, and that gain is counted. One that runs out of steps may have up to 50 meV left. The size correction (after Kumagai and Oba) uses a static permittivity of 8.9 to 10.2 by axis.", "The remaining notes are on the crystal's structure and ground state.", "The gap in r²SCAN is typically 20 to 30% too narrow, by our tests."], "caution": "Some of these results are doubtful; see the notes after them.", "structure": {"origin_choice": 2, "cell": {"a": 7.067, "c": 6.297}, "sites": [["Y", "4a", 0, 0.75, 0.125], ["As", "4b", 0, 0.25, 0.375], ["O", "16h", 0, 0.0686, 0.2008]], "relaxed_in": "r²SCAN", "starting_structure": "a calculated one from the Materials Project"}, "values": {"host_band_gap_eV": 6.11, "stable_charges": [2, 1, 0], "further_charges_may_be_stable": true, "transition_levels": [{"charges": "+2/+1", "above_valence_band_eV": 1.73, "below_conduction_band_eV": 4.39}, {"charges": "+1/0", "above_valence_band_eV": 1.81, "below_conduction_band_eV": 4.3}], "formation_energy_with_fermi_level_at_valence_band_top_eV": {"+2": -2.98, "+1": -1.25, "0": 0.56}, "formation_energy_with_fermi_level_in_mid_gap_eV": 0.56, "growth_for_these_energies": {"favours_the_defect": "most", "chemical_potentials_from_elements_at_0_K_eV": {"O": -2.42}, "in_equilibrium_with": ["elemental As", "solid Y₂O₃ from the Materials Project"]}, "opposite_growth": {"chemical_potentials_from_elements_at_0_K_eV": {"O": -1.1}, "in_equilibrium_with": ["O₂ gas at 1000 K and 1 bar"], "adds_to_formation_energy_eV": 1.32}, "unpaired_electrons": {"+2": 0, "+1": 1, "0": 0}, "capture_of_a_carrier": {"charge_before": 1, "captures": "electron", "zero_phonon_line_eV": 4.3, "relaxation_energy_eV": 1.15, "mean_phonon_energy_meV": 67, "huang_rhys_factor": 17.1, "classical_barrier_to_nonradiative_capture_eV": 2.16, "emission_peak_if_radiative_eV": 3.15, "emission_width_at_300_K_eV": 0.71}}, "ground_state": {"method": "r²SCAN", "program": "our DFT code", "energy_above_hull_meV_per_atom": 0, "magnetic_order": "none"}, "notes_on_the_results": {"notes": ["Aligned by the mean electrostatic potential, HSE06's valence-band top lies 0.83 eV below r²SCAN's, and its conduction-band bottom 0.43 eV above r²SCAN's, whose gap is 4.85 eV with the supercell's settings. Unless it is said below, a deep level stays put while those edges move, so its depth changes by that edge's shift.", "At a charge of +2, one As atom nearby moves 1.0 Å away from the site, and then has 4 O at 1.66 to 1.89 Å. At a charge of +1, with one unpaired electron and 90% of the atoms' spin on one As and three O, its nearest As (at first 1.69 Å away) moves by under 0.05 Å on average. At a charge of 0, its nearest As (at first 1.69 Å away) moves about 0.25 Å inwards.", "At a charge of +1 the defect can capture an electron from the conduction-band bottom, which frees 4.30 eV. The atoms then move, by 2.6 amu^½ Å in mass-weighted distance, and give 1.15 eV to phonons, so the emission peaks at 3.15 eV. Of that relaxation, 0.42 eV is the correction for the cell's size, mostly for the ions' polarisation beyond it. The motion and its forces are only those within the cell. By the forces that set off that motion, the phonons' mean energy is 67 meV, and so the Huang–Rhys factor is 17. That makes the band 0.65 eV wide at half its height in the cold, and 0.71 eV at 300 K. The two states' parabolas cross 2.2 eV up, which is the classical barrier to capture without light. Any error in HSE06's gap passes into these energies. Stiff modes rule the phonons' mean energy, so the Huang–Rhys factor is a lower bound. The electron is taken from its band's edge, though by this method it first traps itself in this crystal, by 0.84 eV, which would lower the zero-phonon line by as much. In our tests in GaN, this method's emission peaks were 0.15 to 0.9 eV too low.", "No run was made at a negative charge, since the search stops where PBEsol shows no level of the defect's own for more electrons, so such a state isn't ruled out.", "O₂ is taken as no richer than at 1000 K and 1 bar, and all else is at 0 K. With the Fermi level less than 1.49 eV above the valence-band top its energy is below zero, so it would form until it had pushed the Fermi level back.", "The charge +1 is stable by only 0.04 eV, which is within this method's error, so it may not be stable at all. Only the nearest neighbours are listed, so longer bonds may be left out. HSE06 often makes so wide a gap too narrow, by a few tenths of an eV or, in the widest, by over 2 eV, so levels may lie further from one edge or both than is given, and one just inside the true gap may be missed. The edges' error also passes into the formation energies of charged states, and of those with a shallow or localised carrier."]}, "run_times": {"this_property": ["Our DFT code, r²SCAN single point (12 atoms, 4×4×4 k-mesh): 3 s on 4 vCPUs (Intel Xeon 6975P-C).", "Our DFT code, HSE06 single point with band energies (12 atoms, 32 k-points, bands at 2 k-points): 23 s on 16 vCPUs (AMD EPYC).", "Our DFT code, r²SCAN single point with band energies (12 atoms, 5×5×5 k-mesh, bands at 4 k-points): 7 s on 4 vCPUs (AMD EPYC).", "Our DFT code, r²SCAN DFPT Γ-point phonons, permittivity and Born charges with their ground state (12 atoms, 4×4×4 k-mesh, further k-points of its own for the field's response): 17 s on 16 vCPUs (AMD EPYC).", "pydefect, finite-size charge corrections, 7 runs: 2 to 3 s each on 4 vCPUs (AMD EPYC), summing to 19 s.", "Its runs, timed or not, include those on the perfect crystal, and any on an element, but not those behind its hull of competing phases."]}}